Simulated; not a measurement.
{"formula": "InAl2As3", "space_group": "Cc", "property": "point defect", "of": {"defect": "Mg on Al's site", "site": ["Al", "4a", 0.0007, 0.2534, 0.5007]}, "method": {"name": "HSE06 supercell at one k-point, with the atoms held where r²SCAN+rVV10 left them after a search in PBEsol, and corrected for its size", "program": "VASP 6.6.1, with our DFT code for the band gap and the permittivities, and pydefect 0.10.1 for the correction", "known_error": "Only two deep acceptors' levels were checked, which were 0.06 and 0.13 eV deeper than measured."}, "notes": ["Charges from +1 to −1 were calculated, in a supercell of 48 atoms whose images lie 10.8 Å apart. There, at one mean-value k-point, away from Γ, VASP relaxed seven defect structures with PBEsol, and then, with r²SCAN+rVV10, the best at each charge that the defect held. A relaxation stops, often at its first step in the second functional, once it is predicted to gain under 4 meV more in the first or 8 meV in the second, and that gain is counted. One that runs out of steps may have up to 50 meV left. The size correction (after Kumagai and Oba) uses a static permittivity of 11.4 to 11.6 by axis. Of two sites it is on the one that is lowest at a charge of −1, by 0.06 eV in PBEsol. Its other charges were started only there, and on another site its levels may differ.", "Only the nearest neighbours are listed, so longer bonds may be left out.", "A shallow level's depth isn't the hybrid's own, since the model takes its mass and permittivity from the study in r²SCAN.", "The remaining notes are on the crystal's structure and ground state.", "The gap in r²SCAN+rVV10 is typically 20 to 30% too narrow, by our tests."], "caution": "Some of these results are doubtful; see the notes after them.", "structure": {"cell": {"a": 7.094, "b": 12.304, "c": 7.09, "beta": 109.35}, "sites": [["In", "4a", 0, 0.0862, 0], ["Al", "4a", 0.0007, 0.2534, 0.5007], ["Al", "4a", 0.0006, 0.4172, 1], ["As", "4a", 0.1075, 0.4178, 0.3675], ["As", "4a", 0.1329, 0.2605, 0.8693], ["As", "4a", 0.1367, 0.0926, 0.3901]], "relaxed_in": "r²SCAN+rVV10", "starting_structure": "a calculated one from the Alexandria database"}, "values": {"host_band_gap_eV": 2.04, "stable_charges": [0, -1], "transition_levels": [{"charges": "0/-1", "above_valence_band_eV": 0.04, "below_conduction_band_eV": 1.99, "kind": "shallow acceptor"}]}, "ground_state": {"method": "r²SCAN+rVV10", "program": "our DFT code", "energy_above_hull_meV_per_atom": 3, "magnetic_order": "none"}, "notes_on_the_results": {"notes": ["VASP then ran HSE06 on two of the defect's structures and on the perfect cell, with the atoms held. Those are the states that were stable in r²SCAN or might become so, and the hybrid hasn't tested any other charge. The valence-band top is the perfect cell's highest level, moved by r²SCAN's step from its k-point to the true top, and the gap of 2.0 eV is HSE06's by our DFT code.", "As the Fermi level rises through the gap, the defect's charge goes from 0 to −1. (0/−1) is shallow: no deeper state of its hole was found, and a hydrogen-like model with a calculated band mass of 0.42 free-electron masses binds it by roughly 0.043 eV. No positive state was found to be stable in the gap.", "Counting from the valence-band top, the study from r²SCAN+rVV10's energies, in the same gap, has (0/−1) shallow, about 0.043 eV from the valence-band top by a hydrogen-like model.", "At a charge of −1, it has 4 As at 2.54 Å, where Al had 4 As at 2.44 to 2.47 Å.", "In HSE06 some of the charge is in a band at a charge of 0, so that state is left out.", "These further numbers aren't settled. A state at a charge of 0 isn't counted, since some of the charge is in a band. If it is counted, then by HSE06's own states, at 0 and −1, (0/−1) lies 0.25 eV above the valence-band top. The energy of so spread a hole depends on the cell. At its one k-point, the perfect crystal's highest filled level lies 0.07 eV below the valence-band top, and the hole gains up to 0.11 eV by exchange with itself."]}, "run_times": {"this_property": ["Our DFT code, r²SCAN single point, 2 runs (12 atoms): 22 s (36 k-points) and 24 s (135 k-points) on 4 vCPUs.", "Our DFT code, r²SCAN single point with band energies, 3 runs (12 atoms): from 26 s (4×4×4 k-mesh, bands at 4 k-points) to 30 s (36 k-points, bands at 64 k-points) on 4 vCPUs (Intel Xeon), summing to 83 s.", "Our DFT code, HSE06 single point with band energies (12 atoms, 36 k-points, bands at 2 k-points): 85 s on 16 vCPUs (AMD EPYC).", "Our DFT code, r²SCAN DFPT Γ-point phonons, permittivity and Born charges with their ground state (12 atoms, 60 k-points, 6×6×6 k-mesh for the density and further k-points of its own for the field's response): 10 min on 4 vCPUs (Intel Xeon 6975P-C).", "pydefect, finite-size charge corrections, 7 runs: 2 to 3 s each on 4 vCPUs, summing to 17 s.", "Its runs, timed or not, include those on the perfect crystal, and the semilocal search for the defect's structures."]}}